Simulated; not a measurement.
{"formula": "Ti2PtN", "space_group": "Cmcm", "property": "orbital make-up of the electronic states", "method": {"name": "r²SCAN, with Löwdin's projections of the states", "program": "our DFT code", "known_error": "In our tests on 61 crystals, our DFT code and VASP agreed within 0.05 eV on a centre and 1 point on a share nine times in ten, but another choice of orbitals often changes a share by 10 to 60% of itself, and typically moves a centre by 0.1 eV, or by 0.3 for an early metal's d and 0.7 for a metal's p."}, "notes": ["Our DFT code projects the states on free atoms' orbitals, made orthogonal by Löwdin's method, and our own script averages over energy, so counts and shares are approximate.", "A shell's centre is the mean energy of the middle 80% of its filled states, over all its element's atoms, and its marks are the means around their 10% and 90% points. Its count includes its share of the bonds, so a formally empty shell has one too.", "What a shell has below the lowest energy that is counted, as in the 2s bands of N, O and F, is left out, so its count can be short.", "Energies are from the Fermi level, and states are counted down to −12 eV. A shell may have gaps between its marks, so its centre is a mean and needn't be a level. Weight in a distant band can pull a mark far out, and the centre too.", "Densities of states are of both spins, and are converged to about 5%, except beside narrow peaks and in dips. Those at the Fermi level are averaged over about 0.1 eV, so beside a steep edge they take in its tail.", "The rest of the states lies in shells that aren't named, such as most elements' outer s, or in no orbital, as between the atoms. Most metals' empty p shells aren't projected on, so their neighbours' counts and shares take in part of that weight.", "These states are calculated without spin–orbit coupling, which would split Pt 5d."], "values": {"filled_shells": {"Ti 3d": {"electrons_per_atom": 2.7, "centre_eV": -2.71, "lower_mark_eV": -6.1, "upper_mark_eV": -0.3}, "Pt 5d": {"electrons_per_atom": 8.9, "centre_eV": -3.74, "lower_mark_eV": -5.5, "upper_mark_eV": -1.9}, "N 2p": {"electrons_per_atom": 4.1, "centre_eV": -5.46, "lower_mark_eV": -6.8, "upper_mark_eV": -3.9}}, "states_at_the_fermi_level_per_eV_per_atom": 0.46, "mean_states_per_eV_per_atom_in_ranges_from_the_fermi_level": {"−1.5 to 0 eV": 0.55, "−0.3 to 0 eV": 0.59, "0 to 0.3 eV": 0.42, "0 to 1.5 eV": 0.61}, "shares_at_the_fermi_level_percent": {"Ti 3d": 73, "Pt 5d": 9, "N 2p": 2, "the rest": 15}, "states_at_the_fermi_level_per_eV_per_atom_of_its_element": {"Ti 3d": 0.67, "Pt 5d": 0.17, "N 2p": 0.043}}, "structure": {"cell": {"a": 2.904, "b": 16.254, "c": 4.282}, "sites": [["Ti", "4c", 0, 0.1089, 0.25], ["Ti", "4c", 0, 0.2874, 0.25], ["Pt", "4c", 0, 0.4498, 0.25], ["N", "4c", 0, 0.6998, 0.25]], "relaxed_in": "r²SCAN", "starting_structure": "a calculated one from the Alexandria database"}, "ground_state": {"method": "r²SCAN", "program": "our DFT code", "energy_above_hull_meV_per_atom": 22, "magnetic_order": "none"}, "notes_on_the_results": {"notes": ["Within 1.5 eV of the Fermi level the density of states, per eV and atom and averaged over about 0.1 eV, is highest (0.85) at the upper end of that range. Within 1.5 eV of the Fermi level it is lowest (0.22) at the lower end of that range."]}, "run_times": {"this_property": ["Our DFT code, r²SCAN single point with density of states (8 atoms, 1,152 k-points, 7,935-point k-mesh for the density of states): 36 s on 16 vCPUs (AMD EPYC)."]}}